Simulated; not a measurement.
{"material": "amorphous Si₄₆N₂₈B₁₅C₁₁ at 2.865 g/cm³", "nominal_atomic_percent": {"B": 15.0, "C": 11.0, "N": 28.0, "Si": 46.0}, "how_its_cells_were_made": "Learned potentials (NEPs) cooled 6 melts of about 100 atoms (starting temperature 3700 to 4300 K) at 8.1 to 38 K/ps, at the stated density. Of several coolings of each, the amorphous one of lowest energy was annealed by the learned potential PET-MAD. The amorphous ones were 6 from NEP89. VASP, in r²SCAN+rVV10 without spin, then relaxed each glass's atoms at 0 K. Springs hindered gas molecules from forming while it was hot. The density is an input. So fast a quench leaves far more dangling bonds than a real film has, and the composition may really crystallise or unmix.", "cell": "Number 5 of 6. One cell's values scatter about the glass's.", "atoms_in_the_cell": {"B": 15, "C": 11, "N": 27, "Si": 45}, "structure": {"method": "A learned potential's quench, last relaxed in r²SCAN+rVV10 by our DFT code.", "cubic_cell_side_angstrom": 10.392, "positions_angstrom": {"B": [[2.33, 9.83, 4.63], [4.65, 5.73, 7.06], [6.94, 2.64, 0.37], [0.41, 8.28, 4.05], [7.09, 7.39, 1.34], [5.84, 9.63, 4.54], [5.36, 6.96, 9.0], [8.76, 2.07, 2.65], [8.69, 7.09, 2.01], [3.48, 7.76, 7.63], [1.19, 8.27, 6.59], [7.4, 2.81, 8.1], [7.91, 0.86, 1.9], [10.18, 3.16, 2.22], [10.16, 3.35, 0.47]], "C": [[1.6, 8.42, 5.09], [10.08, 4.82, 10.35], [8.01, 9.87, 2.63], [7.14, 3.49, 9.46], [10.12, 4.52, 2.96], [2.21, 8.64, 7.72], [2.12, 1.09, 8.65], [4.9, 1.66, 2.51], [7.1, 1.12, 0.56], [7.03, 1.34, 7.88], [10.34, 1.69, 2.77]], "N": [[5.4, 8.57, 3.65], [2.35, 1.75, 1.08], [3.06, 7.46, 2.18], [7.88, 9.09, 9.39], [2.27, 2.96, 6.56], [2.66, 10.19, 3.21], [4.36, 0.21, 10.33], [9.67, 0.18, 8.14], [9.93, 10.05, 0.57], [2.48, 4.58, 1.77], [10.26, 2.16, 10.08], [4.45, 0.1, 7.53], [3.62, 6.68, 6.7], [0.04, 8.01, 9.23], [2.02, 5.5, 4.46], [0.54, 8.73, 2.69], [0.63, 5.61, 7.68], [5.07, 5.6, 8.47], [2.61, 2.63, 3.84], [2.11, 6.51, 10.01], [4.51, 8.04, 8.61], [4.56, 3.65, 0.32], [2.51, 0.42, 5.65], [4.56, 2.86, 8.13], [2.12, 9.32, 0.39], [4.83, 1.98, 5.56], [2.22, 3.85, 9.36]], "Si": [[6.99, 0.15, 9.35], [1.15, 5.21, 9.26], [0.28, 5.38, 4.44], [9.41, 8.91, 1.82], [4.35, 7.22, 3.41], [5.55, 3.31, 1.74], [5.29, 1.57, 7.21], [2.88, 4.33, 3.48], [2.84, 2.77, 8.17], [9.52, 9.42, 9.41], [10.22, 7.22, 7.67], [2.09, 6.24, 1.36], [0.5, 2.59, 6.42], [2.15, 8.94, 2.09], [10.03, 4.68, 6.52], [7.11, 7.55, 9.78], [7.35, 6.86, 5.78], [10.17, 5.84, 1.59], [7.81, 3.88, 6.41], [2.87, 3.47, 0.53], [1.72, 8.15, 9.53], [0.31, 1.51, 8.5], [7.38, 5.55, 1.38], [9.04, 7.11, 4.07], [5.33, 4.01, 9.18], [7.76, 2.43, 4.54], [6.41, 8.95, 2.23], [8.31, 4.08, 2.93], [4.97, 9.69, 8.96], [3.1, 2.06, 5.38], [8.09, 6.43, 7.93], [8.29, 4.95, 9.72], [2.72, 0.49, 10.28], [5.1, 4.98, 3.41], [2.75, 10.34, 7.32], [2.85, 6.89, 5.11], [5.9, 5.05, 5.6], [9.89, 1.29, 4.58], [8.4, 0.52, 6.9], [5.71, 1.26, 4.2], [8.7, 9.64, 4.36], [0.17, 1.17, 1.07], [7.11, 9.14, 6.01], [5.49, 0.41, 1.24], [3.08, 1.42, 2.69]]}}, "density": {"method": "It's an input.", "g_per_cm3": 2.86}, "pressure": {"method": "The static pressure at that density, in r²SCAN+rVV10 by our DFT code.", "known_error": "It was within 1.5 GPa of VASP's in 19 films. It depends on the quench, and isn't a prediction of a deposited film's stress.", "gpa": 4.3}, "thermal_conductivity": {"method": "Calculated by the harmonic theory of Allen and Feldman, in r²SCAN+rVV10 without spin, by our plane-wave PAW DFT code. That relaxed the cell's atoms again at its volume, to 0.003 eV/Å, and found its force constants by perturbation theory, at 500 eV and the k-point (¼, ¼, ¼). They were interpolated to 4×4×4 wavevectors. The long-ranged forces of the Born charges are left out in this cell, and the levels there are smeared by 0.05 eV. A mode's diffusivity sums its couplings to the others by the heat flux, and we gave that sum's delta function a Gaussian's standard deviation of 1.7 meV, which is four spacings of the lower half of the modes. The modes have Bose–Einstein statistics, and the structure is frozen at every temperature. Anharmonicity, the long free paths of sound waves, any electrons' heat and a film's interfaces are left out.", "known_error": "It failed its check, and can read far too low. For 17 films of silicon nitride, silicon and carbon at room temperature, it gave a median 0.7 of the measured value, and 0.4 to 1.0 for eight in ten. It told them apart no better than one constant does. Hydrogenated silicon came out at a third of the measured value, and a bulk diamond-like carbon at under a tenth. Three carbon films read 0.8 to 1.5 at room temperature, and 0.4 to 0.9 at 100 K.", "cautions": ["Some of these results are doubtful; see the notes after them."], "at_300_k_w_per_m_k": 1.1, "along_x_y_and_z_at_300_k_w_per_m_k": [0.88, 1.17, 1.26], "by_temperature_w_per_m_k": {"100 K": 0.46, "150 K": 0.715, "200 K": 0.894, "250 K": 1.02, "300 K": 1.1, "400 K": 1.21, "500 K": 1.27, "600 K": 1.3}, "notes_on_the_results": {"cautions": ["In this cell, halving or doubling the Gaussian changes the value at 100 K by 16%.", "Its response to a field was very uneven, or off by over 10% by the program's estimate, so it was run again without the field."]}}, "run_times": ["r²SCAN+rVV10 relaxation, perturbation theory with a field and Allen–Feldman sums in our DFT code (98 atoms): 553 s on 16 vCPUs (AMD EPYC).", "r²SCAN+rVV10 relaxation, perturbation theory and Allen–Feldman sums in our DFT code (98 atoms): 454 s on 16 vCPUs (AMD EPYC)."]}